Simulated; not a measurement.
{"material": "amorphous SiO₂/largely crystalline HfO₂ with an oxide layer of 75% Pm and 25% Lu", "family": "dipole layers between amorphous silica and largely crystalline hafnia", "design": {"dopant": "Pm", "codopant": "Lu", "share": 25}, "added_cations_1e14_per_cm2": {"Lu": 1.81, "Pm": 5.44}, "method": "Learned potentials made this structure. NEP89 quenched the two films, and PET-MAD relaxed them, and then, with every mass set to 25 u, melted the middle of the stack at 5000 K, held it at 3200 K for 4.5 ps, cooled it to 1400 K in 9 ps and then to 100 K, and relaxed it. r²SCAN in our DFT code at 500 eV (PAW, Γ point, dipole correction) then relaxed it for up to 12 steps, towards 0.12 eV/Å. Atoms tagged 0 stayed where the potentials put them, and those tagged 2 moved as one body. The undoped stacks' and crystalline oxides' values were calculated beforehand in our DFT code, with the same PAW files. A threshold shift is the vacuum step of a blank, which is the same stack with a layer of HfO₂, less this stack's. The learned potential is poor for open 4f shells, so it melted La in place of Pm, and only the DFT relaxation tells the two apart. There Pm is trivalent, with its 4f electrons held in the core, so their levels are left out of the gap.", "check_against_measurements": "This method missed its check: for six elements, differences between mean shifts were 0.32 V off, where 0.25 was allowed and predicting no change gives 0.44. That supports a large change's direction, and not its size. The other quantities are unchecked. No measured shift was compared for Lu. No measured shift was compared for Pm.", "limits": "There is no silicon channel, gate metal or fixed charge, and the layer was put at the interface by hand. The potentials have no explicit long-range electrostatics. PET-MAD's energies favour large dipoles more than r²SCAN's do, so it probably exaggerates differences between layers. The slab's free faces can set its gap. The melt's height is fixed by an assumed volume for each oxide, which the added thickness mostly repeats.", "note": "This is one small glass. Its step scatters from glass to glass by 0.6 to 1.2 V, depending on the layer, so only the mean of many is a prediction. A state's shares are as our DFT code divides it among the atoms, and another division would give other shares.", "caution": "Some of these results are doubtful; see the notes after them.", "zero_of_the_shifts": "The blank only adds HfO₂ to HfO₂, which should shift nothing, yet its vacuum step lies 0.26 ± 0.05 V from that of the stack with no layer, for an unknown cause. So the zero of these shifts is unsure by about that much, and those from the blank were mostly more negative than the measured ones.", "threshold_shift_of_all_cells_V": {"mean": -0.465, "standard_error": 0.071, "cells": 128, "mean_from_the_stack_with_no_layer": -0.201}, "r2SCAN": {"vacuum_step_hafnia_less_silica_eV": -0.709, "slab_gap_eV": 4.195, "highest_filled_state_shares": {"Si": 0.0, "O": 0.96, "Hf": 0.04, "Pm": 0.0, "Lu": 0.0}, "lowest_empty_state_shares": {"Si": 0.0, "O": 0.43, "Hf": 0.5, "Pm": 0.06, "Lu": 0.0}, "threshold_shift_V": 0.087, "largest_force_left_eV_per_angstrom": 0.108, "dopants": {"Lu": {"effective_coordination_number": 5.09, "oxygen_bond_angstrom": 2.222, "share_of_its_oxygens_on_Si": 0.64, "share_of_its_oxygens_on_Hf": 0.36}, "Pm": {"effective_coordination_number": 5.91, "oxygen_bond_angstrom": 2.384, "share_of_its_oxygens_on_Si": 0.43, "share_of_its_oxygens_on_Hf": 0.67}}, "Si_O_Si_bridges": 40, "oxygens_on_one_Si": 16, "O_O_bonds": 0}, "structure_from_the_learned_potentials": {"cell_angstrom": [10.5, 10.5, 30.0], "elements": "Si O O Si Si O O O O Si O O O Si O Si O Si O O O O Si O Si Si Si Si O O Si O O O Si Si Si Si O O O O Si O O O Si O O O O O O O O Si O O O O O O O O O Si O Si O Si O Si O O O Hf O O Hf O Hf Hf Hf O O Hf Hf O Hf O O O Hf O Hf O O O O O Hf Hf O O Hf O Hf O O O O O O Hf Hf O O Hf O O O O O Hf O Hf O O O Hf O Hf O O O Hf Hf O O Hf O O O O Pm O Lu O Pm Lu Pm O O Pm O O O Pm O O Pm O O O", "tags": "01111010111010101101110001110011001101001000010100111111110111100010000121221121212121122221121111212221221111211112212212112222221221121211212111111111111111111111", "positions_angstrom": [[6.169, 8.598, 8.784], [0.226, 1.471, 12.979], [9.818, 2.721, 10.674], [8.558, 9.475, 10.224], [7.511, 6.156, 12.415], [3.147, 6.063, 7.024], [2.354, 4.958, 11.351], [7.966, 6.501, 6.281], [5.529, 8.305, 10.285], [10.018, 5.647, 14.098], [6.27, 0.377, 15.582], [3.481, 0.656, 8.444], [8.249, 2.328, 12.938], [1.668, 5.991, 7.715], [7.546, 9.529, 11.499], [1.436, 3.488, 6.415], [5.405, 9.599, 12.889], [0.008, 0.046, 13.805], [7.749, 8.847, 8.975], [2.868, 2.444, 15.03], [4.988, 1.223, 10.462], [1.893, 7.608, 11.489], [9.06, 3.06, 6.761], [9.16, 4.525, 7.405], [2.323, 1.757, 8.632], [9.663, 2.664, 12.35], [5.398, 4.059, 12.959], [1.619, 6.201, 10.725], [2.502, 4.258, 5.402], [5.231, 5.897, 5.624], [9.365, 6.81, 10.191], [10.162, 4.134, 13.209], [0.892, 1.212, 9.153], [1.892, 6.64, 9.194], [6.124, 8.763, 11.734], [1.972, 9.596, 16.339], [6.396, 6.218, 6.768], [6.429, 4.986, 16.389], [6.425, 4.864, 7.706], [9.197, 1.808, 7.794], [7.994, 6.283, 10.891], [5.918, 7.503, 7.624], [6.14, 3.351, 7.128], [2.119, 2.193, 7.079], [5.834, 2.175, 8.198], [3.008, 2.81, 9.675], [3.899, 4.96, 6.052], [6.472, 7.4, 12.641], [10.445, 3.09, 5.821], [4.702, 3.563, 6.379], [0.512, 9.21, 13.046], [3.118, 1.987, 12.213], [0.011, 5.874, 10.784], [3.405, 10.286, 16.106], [6.834, 4.772, 12.756], [3.99, 2.456, 10.936], [4.941, 3.659, 11.435], [9.086, 0.432, 9.909], [7.493, 2.953, 6.246], [4.263, 5.063, 13.56], [0.913, 10.406, 15.242], [9.677, 8.362, 10.579], [9.027, 10.5, 14.469], [9.209, 6.753, 8.612], [0.376, 6.528, 6.794], [5.028, 0.92, 8.863], [10.078, 5.636, 15.689], [9.854, 1.72, 9.277], [5.696, 10.062, 8.363], [9.309, 6.097, 7.164], [1.32, 4.409, 7.775], [1.556, 7.923, 13.023], [7.335, 10.117, 22.78], [5.723, 9.402, 20.975], [2.081, 2.381, 24.546], [5.585, 3.752, 23.07], [5.486, 3.855, 20.886], [7.32, 3.663, 19.072], [3.837, 6.336, 24.173], [2.054, 9.39, 20.835], [2.085, 3.751, 23.073], [5.497, 2.766, 18.995], [9.084, 9.003, 23.073], [5.306, 3.953, 16.999], [5.588, 5.191, 24.596], [5.443, 7.429, 18.446], [10.465, 5.894, 20.68], [7.333, 7.591, 22.589], [0.337, 6.338, 24.173], [0.332, 7.59, 22.588], [9.085, 7.632, 24.546], [8.575, 6.533, 20.169], [0.279, 9.723, 19.776], [5.587, 10.441, 24.596], [9.669, 10.422, 16.658], [4.297, 9.235, 18.726], [10.372, 5.078, 18.818], [9.168, 4.189, 20.987], [2.082, 7.631, 24.548], [7.169, 8.512, 18.73], [2.084, 9.002, 23.074], [7.337, 6.337, 24.172], [3.83, 7.59, 22.59], [3.779, 6.39, 18.521], [0.335, 1.088, 24.171], [0.335, 10.115, 22.782], [7.466, 9.927, 19.966], [6.389, 0.849, 18.854], [0.171, 7.82, 19.087], [3.926, 1.409, 20.03], [0.331, 2.339, 22.586], [3.733, 3.882, 18.99], [5.381, 8.386, 16.508], [5.16, 10.427, 17.226], [7.282, 5.067, 20.572], [9.085, 10.441, 24.596], [3.828, 2.339, 22.587], [2.245, 2.466, 19.664], [0.337, 4.867, 22.783], [2.086, 10.44, 24.597], [1.602, 3.06, 17.818], [5.582, 2.382, 24.542], [2.122, 3.86, 20.988], [3.748, 5.37, 20.418], [2.088, 5.189, 24.598], [3.835, 1.088, 24.171], [9.082, 2.382, 24.542], [3.835, 4.866, 22.783], [5.583, 7.632, 24.544], [9.085, 3.753, 23.07], [1.032, 10.04, 17.628], [7.336, 1.089, 24.169], [3.834, 10.115, 22.783], [9.154, 9.401, 20.932], [2.824, 5.174, 15.927], [5.584, 9.003, 23.072], [3.902, 10.029, 20.513], [7.33, 2.342, 22.586], [0.85, 6.5, 13.59], [3.287, 3.347, 16.687], [9.086, 5.191, 24.596], [8.75, 8.686, 16.355], [7.336, 4.868, 22.78], [5.591, 2.729, 13.892], [7.07, 8.671, 14.803], [5.979, 6.11, 15.309], [3.937, 6.741, 15.014], [9.102, 0.023, 18.638], [9.542, 2.85, 18.577], [7.553, 2.187, 14.902], [1.661, 6.236, 17.75], [7.647, 4.069, 15.917], [2.097, 8.006, 16.316], [8.917, 6.851, 17.761], [2.921, 8.205, 13.808], [0.659, 1.3, 19.787], [9.081, 1.78, 16.528], [4.132, 0.753, 13.93], [5.624, 6.367, 20.267], [8.697, 6.436, 13.507], [2.176, 3.95, 13.332], [6.75, 5.989, 17.7], [4.346, 1.74, 17.512], [1.952, 6.255, 20.362]]}, "structure_after_r2SCAN": {"cell_angstrom": [10.5, 10.5, 30.0], "elements": "Si O O Si Si O O O O Si O O O Si O Si O Si O O O O Si O Si Si Si Si O O Si O O O Si Si Si Si O O O O Si O O O Si O O O O O O O O Si O O O O O O O O O Si O Si O Si O Si O O O Hf O O Hf O Hf Hf Hf O O Hf Hf O Hf O O O Hf O Hf O O O O O Hf Hf O O Hf O Hf O O O O O O Hf Hf O O Hf O O O O O Hf O Hf O O O Hf O Hf O O O Hf Hf O O Hf O O O O Pm O Lu O Pm Lu Pm O O Pm O O O Pm O O Pm O O O", "tags": "01111010111010101101110001110011001101001000010100111111110111100010000121221121212121122221121111212221221111211112212212112222221221121211212111111111111111111111", "positions_angstrom": [[6.169, 8.598, 8.784], [0.155, 1.507, 12.879], [9.803, 2.78, 10.605], [8.535, 9.491, 10.226], [7.454, 6.194, 12.384], [3.147, 6.063, 7.024], [2.295, 4.911, 11.308], [7.966, 6.501, 6.281], [5.498, 8.303, 10.26], [9.987, 5.706, 14.041], [6.13, 0.332, 15.381], [3.481, 0.656, 8.444], [8.204, 2.442, 12.817], [1.668, 5.991, 7.715], [7.482, 9.578, 11.464], [1.436, 3.488, 6.415], [5.307, 9.636, 12.825], [-0.09, 0.057, 13.644], [7.749, 8.847, 8.975], [2.736, 2.405, 14.864], [4.959, 1.251, 10.455], [1.89, 7.595, 11.431], [9.06, 3.06, 6.761], [9.16, 4.525, 7.405], [2.323, 1.757, 8.632], [9.64, 2.734, 12.277], [5.328, 4.091, 12.86], [1.59, 6.176, 10.709], [2.502, 4.258, 5.402], [5.231, 5.897, 5.624], [9.331, 6.824, 10.192], [10.18, 4.18, 13.179], [0.892, 1.212, 9.153], [1.892, 6.64, 9.194], [6.062, 8.81, 11.698], [1.844, 9.586, 16.148], [6.396, 6.218, 6.768], [6.325, 4.953, 16.223], [6.425, 4.864, 7.706], [9.197, 1.808, 7.794], [7.94, 6.306, 10.859], [5.918, 7.503, 7.624], [6.14, 3.351, 7.128], [2.119, 2.193, 7.079], [5.834, 2.175, 8.198], [3.01, 2.849, 9.615], [3.899, 4.96, 6.052], [6.438, 7.46, 12.617], [10.445, 3.09, 5.821], [4.702, 3.563, 6.379], [0.472, 9.255, 12.87], [3.106, 2.089, 12.177], [-0.025, 5.886, 10.78], [3.268, 10.272, 15.869], [6.757, 4.827, 12.726], [3.975, 2.516, 10.886], [4.946, 3.722, 11.316], [9.089, 0.442, 9.928], [7.493, 2.953, 6.246], [4.166, 5.05, 13.472], [0.776, 10.384, 15.079], [9.637, 8.371, 10.596], [8.914, 10.48, 14.272], [9.209, 6.753, 8.612], [0.376, 6.528, 6.794], [5.028, 0.92, 8.863], [10.016, 5.731, 15.641], [9.854, 1.72, 9.277], [5.696, 10.062, 8.363], [9.309, 6.097, 7.164], [1.32, 4.409, 7.775], [1.514, 7.971, 12.934], [7.133, 9.917, 22.448], [5.506, 9.222, 20.659], [1.88, 2.182, 24.213], [5.384, 3.553, 22.738], [5.327, 3.72, 20.569], [7.193, 3.497, 18.78], [3.635, 6.136, 23.841], [1.854, 9.25, 20.534], [1.883, 3.552, 22.74], [5.352, 2.655, 18.706], [8.882, 8.803, 22.741], [5.16, 3.935, 16.762], [5.386, 4.991, 24.264], [5.272, 7.343, 18.242], [10.307, 5.686, 20.387], [7.132, 7.391, 22.256], [0.135, 6.138, 23.841], [0.13, 7.39, 22.256], [8.883, 7.433, 24.214], [8.452, 6.397, 19.927], [0.09, 9.638, 19.504], [5.385, 10.241, 24.264], [9.515, 10.356, 16.456], [4.087, 9.118, 18.445], [10.18, 5.014, 18.48], [8.985, 4.005, 20.653], [1.88, 7.431, 24.216], [7.016, 8.411, 18.496], [1.882, 8.802, 22.742], [7.135, 6.138, 23.84], [3.628, 7.39, 22.257], [3.626, 6.262, 18.161], [0.133, 0.889, 23.838], [0.133, 9.916, 22.45], [7.293, 9.828, 19.733], [6.173, 0.727, 18.633], [-0.006, 7.798, 18.676], [3.688, 1.256, 19.698], [0.129, 2.14, 22.254], [3.55, 3.745, 18.727], [5.227, 8.334, 16.275], [5.0, 10.359, 17.01], [7.11, 4.938, 20.233], [8.883, 10.241, 24.264], [3.627, 2.14, 22.255], [2.026, 2.343, 19.382], [0.135, 4.667, 22.451], [1.884, 10.24, 24.265], [1.4, 2.972, 17.574], [5.38, 2.183, 24.21], [1.861, 3.779, 20.667], [3.545, 5.26, 20.086], [1.886, 4.99, 24.266], [3.634, 0.889, 23.839], [8.88, 2.183, 24.21], [3.634, 4.666, 22.451], [5.381, 7.432, 24.212], [8.884, 3.554, 22.738], [0.905, 10.05, 17.435], [7.134, 0.889, 23.837], [3.632, 9.916, 22.451], [8.973, 9.217, 20.638], [2.593, 5.125, 15.684], [5.383, 8.804, 22.74], [3.695, 9.906, 20.223], [7.129, 2.142, 22.254], [0.808, 6.561, 13.529], [3.117, 3.339, 16.502], [8.884, 4.991, 24.264], [8.576, 8.63, 16.163], [7.134, 4.668, 22.448], [5.515, 2.728, 13.758], [6.886, 8.68, 14.687], [5.898, 6.121, 15.184], [3.817, 6.768, 14.942], [8.89, -0.044, 18.414], [9.415, 2.8, 18.309], [7.46, 2.162, 14.745], [1.45, 6.226, 17.487], [7.559, 4.057, 15.748], [1.981, 7.994, 16.174], [8.741, 6.812, 17.552], [2.867, 8.268, 13.724], [0.401, 1.252, 19.529], [8.935, 1.724, 16.356], [4.099, 0.832, 13.839], [5.408, 6.246, 20.019], [8.654, 6.463, 13.454], [2.122, 3.977, 13.302], [6.636, 5.884, 17.59], [4.233, 1.702, 17.204], [1.761, 6.166, 19.97]]}, "notes_on_the_results": {"known_limit": "Where our DFT code holds a lanthanide's 4f shell in the core, it uses pslibrary's PAW files with an added f projector. That projector was set by agreement with VASP, so a repeat in VASP isn't wholly independent. "}, "run_times": ["melt and quench of 2 cells with the learned potential PET-MAD, 64 runs (164 atoms): 3,929 to 6,379 s each on 4 vCPUs (AMD EPYC).", "r²SCAN relaxation in our DFT code, 128 runs (164 atoms): 197 to 1,053 s each on 16 vCPUs (AMD EPYC, Intel Xeon).", "HSE06 single point in our DFT code, 4 runs (164 atoms): 778 to 956 s each on 16 vCPUs (AMD EPYC, Intel Xeon)."]}